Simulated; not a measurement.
{"formula": "RbY2CuS4", "space_group": "Cmcm", "property": "effective masses", "method": {"name": "r²SCAN without spin–orbit coupling or phonons, as the bare bands' conductivity masses, averaged over each edge's carriers at 300 K", "program": "The DFT code and BoltzTraP2 26.3.1", "known_error": "In our tests against HSE06 with spin–orbit coupling, r²SCAN's mean masses were 8% off for the electrons of 12 semiconductors and 13% off for the holes of nine, which were mostly too light."}, "notes": ["A carrier's mass is the harmonic mean over directions.", "The distance to the next band is the least at one k-point, among the states within 0.1 eV of the edge.", "Coordinates of k are in the reciprocal axes of the conventional cell.", "The remaining notes are on the crystal's structure and ground state.", "r²SCAN puts Cu's and Ag's filled d levels too high, so such a compound's gap is typically 0.6 to 1.1 eV too narrow, and can close."], "values": {"electron_mass_mₑ": 0.68, "electron_masses_by_direction_mₑ": {"along a": 0.33, "along b": 1.0, "along c": 2.3}, "electron_density_of_states_mass_mₑ": 0.91, "effective_density_of_conduction_states_at_300_K_per_cm3": 2.2e+19, "conduction_bottom_at": "zone-boundary point k = (0, 1, 0)", "distance_to_the_next_conduction_band_eV": 0.0, "hole_mass_mₑ": 1.1, "hole_masses_by_direction_mₑ": {"along a": 0.49, "along c": 1.7, "along b": 5.8}, "hole_density_of_states_mass_mₑ": 1.4, "effective_density_of_valence_states_at_300_K_per_cm3": 4.1e+19, "valence_top_at": "Γ", "distance_to_the_next_valence_band_eV": 0.04}, "structure": {"cell": {"a": 3.975, "b": 13.706, "c": 13.747}, "sites": [["Rb", "4c", 0, 0.107, 0.25], ["Y", "8f", 0, 0.3656, 0.0618], ["Cu", "4c", 0, 0.8343, 0.25], ["S", "4a", 0, 0, 0], ["S", "4c", 0, 0.424, 0.25], ["S", "8f", 0, 0.2601, 0.6092]], "relaxed_in": "r²SCAN", "starting_structure": "a calculated one from the Materials Cloud three-dimensional crystals database, as copied in the data set Massive Atomic Diversity"}, "ground_state": {"method": "r²SCAN", "program": "dft", "energy_above_hull_meV_per_atom": 0, "magnetic_order": "none"}, "run_times": {"this_property": ["r²SCAN single point with band energies, 5 runs (16 atoms, 24 k-points): from 9 s (bands at 48 k-points) to 24 s (bands at 320 k-points) on 16 vCPUs (AMD EPYC), summing to 81 s.", "r²SCAN single point with band energies (16 atoms, 24 k-points, bands at 21 k-points): 13 s on 4 vCPUs (AMD EPYC).", "BoltzTraP2, band interpolation and Boltzmann transport (16 atoms, 7 bands, 410 irreducible k-points): 18 s on 4 vCPUs (AMD EPYC).", "Together these used 24 vCPU-minutes."]}}